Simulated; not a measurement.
{"formula": "RbTlAl2Cl8", "space_group": "R-3", "property": "Bader charges", "method": {"name": "r²SCAN+rVV10, with Bader's analysis of the density", "program": "our DFT code", "known_error": "In our tests on over 100 crystals, our DFT code's and VASP's mean charges of an element differed by 0.01 e in the median, and by about 0.3 e at most, in perchlorates, where our DFT code's match a calculation with all the electrons."}, "notes": ["A Bader charge is not an oxidation state: in a salt it's usually smaller, and in an alloy it also counts how the atoms share the space.", "Our own script averages the atoms' charges, and gives any maximum of the density on a bond between two like atoms of a non-metal or metalloid to those atoms.", "The values leave out spin–orbit coupling.", "The remaining notes are on the crystal's structure and ground state.", "Without spin–orbit coupling, the gap in r²SCAN+rVV10 of a halide of Tl or Pb is typically about 10% too narrow.", "With spin–orbit coupling a gap in r²SCAN+rVV10 is usually too narrow, so it needn't be nearer the real one than the gap without."], "values": {"mean_charges_e": {"Rb": 0.89, "Tl": 0.81, "Al": 2.46, "Cl": -0.83}, "mean_basin_volumes_Å3": {"Rb": 28.8, "Tl": 33.3, "Al": 4.5, "Cl": 34.4}}, "structure": {"cell": {"a": 6.693, "c": 26.798}, "sites": [["Rb", "3a", 0, 0, 0], ["Tl", "3b", 0, 0, 0.5], ["Al", "6c", 0, 0, 0.2588], ["Cl", "6c", 0, 0, 0.3387], ["Cl", "18f", 0.0011, 0.4094, 0.4349]], "relaxed_in": "r²SCAN+rVV10", "starting_structure": "a calculated one from the Alexandria database"}, "ground_state": {"method": "r²SCAN+rVV10", "program": "our DFT code", "energy_above_hull_meV_per_atom": 10, "magnetic_order": "none"}, "run_times": {"this_property": ["Our DFT code, r²SCAN+rVV10 single point with Bader charges (12 atoms, 196 k-points): 14 s on 16 vCPUs (Intel Xeon)."]}}